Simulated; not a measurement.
{"formula": "Ce3AuS6", "space_group": "Cmc2_1", "property": "Bader charges", "method": {"name": "r²SCAN, with Bader's analysis of the density", "program": "our DFT code", "known_error": "In our tests on over 100 crystals, our DFT code's and VASP's mean charges of an element differed by 0.01 e in the median, and by about 0.3 e at most, in perchlorates, where our DFT code's match a calculation with all the electrons."}, "notes": ["Sites are numbered by element in the order of the structure's list, and are given only where an element's atoms differ by 0.05 e or more.", "A Bader charge is not an oxidation state: in a salt it's usually smaller, and in an alloy it also counts how the atoms share the space.", "Our own script averages the atoms' charges, and gives any maximum of the density on a bond between two like atoms of a non-metal or metalloid to those atoms.", "The values leave out spin–orbit coupling.", "The remaining notes are on the crystal's structure and ground state.", "r²SCAN leaves the 4f electron of trivalent Ce at the Fermi level, which can make an insulator a metal. A partly filled 4f shell has several states in r²SCAN, and a calculation can end in one that is up to 0.1 eV per atom above the lowest.", "Beside the open 4f shell of trivalent Ce, Eu or Yb, the gap in r²SCAN usually opens at the 4f levels, and was 4 to 8 times too narrow in our tests on five oxides.", "r²SCAN can choose the wrong magnetic order, or give one to a crystal that really has none."], "caution": "The crystal's structure or ground state is in some doubt; see the notes after the results.", "values": {"mean_charges_e": {"Ce": 1.96, "Au": 0.19, "S": -1.01}, "charges_of_unlike_sites_e": {"S1": -0.92, "S2": -1.05, "S3": -1.1, "S4": -0.94}, "mean_basin_volumes_Å3": {"Ce": 19.0, "Au": 25.0, "S": 26.2}}, "structure": {"cell": {"a": 10.839, "b": 13.347, "c": 6.603}, "sites": [["Ce", "4a", 0, 0.1083, 0], ["Ce", "8b", 0.1789, 0.3974, 0.0896], ["Au", "4a", 0, 0.2992, 0.6262], ["S", "4a", 0, 0.2732, 0.2633], ["S", "4a", 0, 0.4707, 0.7928], ["S", "8b", 0.1596, 0.0283, 0.2922], ["S", "8b", 0.1766, 0.2278, 0.831]], "relaxed_in": "r²SCAN", "starting_structure": "a calculated one from the Alexandria database"}, "ground_state": {"method": "r²SCAN", "program": "our DFT code", "energy_above_hull_meV_per_atom": 70, "magnetic_order": "antiferromagnetic", "kind_of_order_is_decided_in_this_method": false}, "notes_on_the_results": {"notes": ["The remaining notes are on the crystal's structure and ground state.", "The magnetic order is undecided, since the lowest states are too close to rank with confidence."]}, "run_times": {"this_property": ["Our DFT code, r²SCAN single point with Bader charges (20 atoms, 90 k-points, spin-polarised): 4.0 min on 16 vCPUs (AMD EPYC)."]}}